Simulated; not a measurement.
{"formula": "LaFe2GeSi", "space_group": "I4mm", "property": "orbital make-up of the electronic states", "method": {"name": "r²SCAN, with Löwdin's projections of the states", "program": "our DFT code", "known_error": "In our tests on 61 crystals, our DFT code and VASP agreed within 0.05 eV on a centre and 1 point on a share nine times in ten, but another choice of orbitals often changes a share by 10 to 60% of itself, and typically moves a centre by 0.1 eV, or by 0.3 for an early metal's d and 0.7 for a metal's p."}, "notes": ["Our DFT code projects the states on free atoms' orbitals, made orthogonal by Löwdin's method, and our own script averages over energy, so counts and shares are approximate.", "A shell's centre is the mean energy of the middle 80% of its filled states, over all its element's atoms, and its marks are the means around their 10% and 90% points. Its count includes its share of the bonds, so a formally empty shell has one too.", "Energies are from the Fermi level, and states are counted down to −12 eV, or −17 for La 5d, Ge 4s, Ge 4p and Si 3p. A shell may have gaps between its marks, so its centre is a mean and needn't be a level. Weight in a distant band can pull a mark far out, and the centre too.", "Densities of states are of both spins, and are converged to about 5%, except beside narrow peaks and in dips. Those at the Fermi level are averaged over about 0.1 eV, so beside a steep edge they take in its tail.", "The rest of the states lies in shells that aren't named, such as most elements' outer s, or in no orbital, as between the atoms. Most metals' empty p shells aren't projected on, so their neighbours' counts and shares take in part of that weight.", "The d shell of La is wide enough to take in part of the neighbours' states, so its weight in the filled states and at the Fermi level can be too high.", "The f shell of La is empty in the free atom, so its count is mixed in from other states, and its weight in the filled states and at the Fermi level depends much on the projection.", "The remaining notes are on the crystal's structure and ground state.", "r²SCAN puts the magnetic metals Cr, Fe and Co too low in energy beside many of their compounds, so one that has been made can seem unstable, most of all where that element is among its competing phases.", "r²SCAN can give a metal moments that are too large, or that the real one lacks, and can choose the wrong order."], "values": {"filled_shells": {"La 5d": {"electrons_per_atom": 2.4, "centre_eV": -2.63, "lower_mark_eV": -8.2, "upper_mark_eV": -0.4}, "La 4f": {"electrons_per_atom": 0.2, "centre_eV": -1.81, "lower_mark_eV": -5.4, "upper_mark_eV": -0.2}, "Fe 3d": {"electrons_per_atom": 6.7, "centre_eV": -2.63, "lower_mark_eV": -4.2, "upper_mark_eV": -0.5}, "Ge 4s": {"electrons_per_atom": 1.4, "centre_eV": -8.9, "lower_mark_eV": -10.0, "upper_mark_eV": -4.9}, "Ge 4p": {"electrons_per_atom": 3.2, "centre_eV": -2.88, "lower_mark_eV": -6.4, "upper_mark_eV": -0.8}, "Si 3p": {"electrons_per_atom": 3.1, "centre_eV": -2.99, "lower_mark_eV": -6.4, "upper_mark_eV": -0.9}}, "states_at_the_fermi_level_per_eV_per_atom": 0.43, "mean_states_per_eV_per_atom_in_ranges_from_the_fermi_level": {"−1.5 to 0 eV": 0.83, "−0.3 to 0 eV": 0.74, "0 to 0.3 eV": 0.26, "0 to 1.5 eV": 0.68}, "shares_at_the_fermi_level_percent": {"Fe 3d": 60, "La 5d": 15, "Si 3p": 8, "Ge 4p": 8, "La 4f": 3, "Ge 4s": 1, "the rest": 7}, "states_at_the_fermi_level_per_eV_per_atom_of_its_element": {"La 5d": 0.32, "La 4f": 0.059, "Fe 3d": 0.64, "Ge 4s": 0.016, "Ge 4p": 0.16, "Si 3p": 0.16}}, "structure": {"cell": {"a": 4.055, "c": 10.778}, "sites": [["La", "2a", 0, 0, 0], ["Fe", "4b", 0, 0.5, 0.244], ["Ge", "2a", 0, 0, 0.3791], ["Si", "2a", 0, 0, 0.6214]], "relaxed_in": "r²SCAN", "starting_structure": "a guess, made by putting other elements into a known structure and scaling its cell"}, "ground_state": {"method": "r²SCAN", "program": "our DFT code", "energy_above_hull_meV_per_atom": 72, "magnetic_order": "ferromagnetic"}, "notes_on_the_results": {"notes": ["Within 1.5 eV of the Fermi level the density of states, per eV and atom and averaged over about 0.1 eV, is highest (1.10) at +1.00 eV. Within 1.5 eV of the Fermi level it is lowest (0.23) at +0.20 eV."]}, "run_times": {"this_property": ["Our DFT code, r²SCAN single point with density of states (5 atoms, 9×9×9 k-mesh, 17×17×17 k-mesh for the density of states, spin-polarised): 38 s on 16 vCPUs (AMD EPYC)."]}}